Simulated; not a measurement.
{"formula": "Ba5Co5O13Cl", "space_group": "C2/m", "property": "refractive index and optical absorption", "method": {"name": "r²SCAN+U by independent particles, moved to HSE06's gap, without excitons, local fields, phonons or spin–orbit coupling", "program": "dft", "known_error": "We have no test on magnets, and in our tests on 54 other crystals with direct gaps over 1.2 eV, it missed the refractive index measured below the gap by 3% on average."}, "notes": ["HSE06 can hold up moments and open a false gap in a compound that is really a metal, as many with one d electron or a mixed valence are.", "The onsets share the error of HSE06's gap. In our tests on 44 magnetic insulators of 3d metals, HSE06 missed the measured gap, mostly an edge of absorption, by 0.7 eV on average, and was usually too wide.", "Coordinates of k are in the reciprocal axes of the conventional cell.", "The remaining notes are on the crystal's structure and ground state.", "In our tests on oxides, the gap in r²SCAN with a U missed measured ones by 0.5 eV on average, and was about as often too wide as too narrow.", "r²SCAN+U can choose the wrong magnetic order, or give one to a crystal that really has none.", "With a U, an order of the d orbitals can distort a crystal far more than it really does."], "caution": "Some of these results are doubtful; see the notes after them.", "values": {"refractive_index_at_long_wavelengths": 2.29, "electronic_permittivity": 5.25, "refractive_index_at_589_nm": 2.5, "refractive_index_at_589_nm_by_polarisation": {"at 6° from a": 2.42, "along b": 2.46, "nearly perpendicular to the ab plane": 2.6}, "birefringence_at_long_wavelengths": 0.16, "birefringence_at_589_nm": 0.181, "abbe_number": null, "onset_of_direct_absorption_at_1_per_μm_eV": 1.96, "onset_above_band_gap_eV": 0.63, "onset_of_direct_absorption_at_10_per_μm_eV": 2.77, "direct_absorption_at_589_nm_per_μm": 2.0, "efficiency_of_an_ideal_solar_cell_0.5_μm_thick_by_direct_absorption_percent": 12.9}, "structure": {"cell": {"a": 9.899, "b": 5.669, "c": 24.381, "beta": 90.15}, "sites": [["Ba", "4i", 0.0012, 0, 0.2431], ["Ba", "4i", 0.3323, 0, 0.4605], ["Ba", "4i", 0.3326, 0, 0.0392], ["Ba", "4i", 0.3335, 0, 0.6282], ["Ba", "4i", 0.3334, 0, 0.8731], ["Co", "2a", 0, 0, 0], ["Co", "2c", 0, 0, 0.5], ["Co", "4i", 0.0015, 0, 0.8975], ["Co", "4i", 0.0015, 0, 0.6022], ["Co", "4i", 0.3329, 0, 0.1755], ["Co", "4i", 0.334, 0, 0.3244], ["Cl", "4i", 0.3341, 0, 0.7496], ["O", "4i", 0.1474, 0, 0.5504], ["O", "4i", 0.1476, 0, 0.95], ["O", "4i", 0.1626, 0, 0.1486], ["O", "4i", 0.1696, 0, 0.3555], ["O", "4i", 0.3263, 0, 0.2525], ["O", "8j", 0.071, 0.2189, 0.0491], ["O", "8j", 0.0705, 0.2186, 0.4509], ["O", "8j", 0.0737, 0.2407, 0.8489], ["O", "8j", 0.0773, 0.2438, 0.6496]], "relaxed_in": "r²SCAN+U (U = 2.3 eV on Co)", "starting_structure": "a measured one from the Crystallography Open Database"}, "ground_state": {"method": "r²SCAN+U", "program": "dft", "energy_above_hull_meV_per_atom": 4, "magnetic_order": "ferrimagnetic", "kind_of_order_is_decided_in_this_method": false}, "notes_on_the_results": {"notes": ["Those differ slightly, which adds to the error of any difference between the runs, and can by itself fail a check.", "Every transition is moved up by 1.07 eV, which makes the least direct gap 1.68 eV, as in HSE06. The band gap in HSE06 is 1.33 eV, and without a phonon or the flip of a spin nothing is absorbed between the two.", "The transition across r²SCAN+U's least direct gap, at the zone-boundary point k = (1, 0, 0), is forbidden or nearly so: its Kane energy 2|p|²/m is under 0.01 eV. The first transition at that point whose mean Kane energy is 1 eV or more lies 2.36 eV higher.", "Some polarisation reaches 1 per μm at 1.91 eV, and at 2.54 eV all of them do, a spread of 0.63 eV. The first polarisation lies at 5° from c and the last along a, 87° apart. In between, the strongest absorption falls back to 2.0 per μm, at 2.19 eV.", "Up to 9 eV, the mean ε₂, smoothed by 0.1 eV, has peaks of 3.4 at 3.3 eV, 5.9 at 4.4 eV and 2.9 at 7.5 eV.", "Light of 589 nm lies above the direct gap, so the index there is the real part of a complex one, which we haven't tested and which can change fast with the wavelength. The mean index rises by 0.2702 from 656 to 486 nm, for an Abbe number of 5.5, which doesn't count, since the crystal absorbs at or near those wavelengths.", "Sunlight (AM1.5G) offers 35.3 mA/cm² above the band gap of 1.33 eV, of which a film 500 nm thick on a mirror, with no reflection at its front, absorbs 13.9 by direct transitions. With only the radiative loss of a perfect absorber with that gap, a film's efficiency would be 12.9%. That is as uncertain as the absorption near the edge.", "The shift exceeds the gap that it corrects, so the strength of the absorption near the edge is uncertain. Where that absorption is strong, the index is uncertain too, even at long wavelengths. In a magnet one shift for all transitions is crude, and those within an ion's own shell, which colour many such crystals, are missing.", "The remaining notes are on the crystal's structure and ground state.", "The crystal's relaxation began in space group P6_3/mmc with 48 atoms in the primitive cell, and didn't keep that symmetry.", "One structure of this formula that might lie lower, Ba₅Co₅O₁₃Cl (from the Materials Project, space group P6_3/mmc, with 48 atoms in its primitive cell), went uncalculated, so the energy above the hull may be too low.", "The magnetic order is undecided, since a search that included doubled cells couldn't be completed, and an order in one may lie lower. Within the cell too, the lowest states are too close to rank with confidence.", "Against the structure on which the magnetic orders were first compared, the lowest one's relaxation shifts atoms by up to 0.17 Å."]}, "run_times": {"this_property": ["HSE06 single point with band energies (48 atoms, 15 k-points, bands at 6 k-points, spin-polarised): 45 min on 32 vCPUs (AMD EPYC).", "PBEsol+U single point (48 atoms, 9 k-points, spin-polarised): 2.6 min on 4 vCPUs (AMD EPYC).", "PBEsol+U search for the lowest filling of the orbitals (48 atoms, 9 k-points, spin-polarised, light settings): 21 min on 16 vCPUs (AMD EPYC).", "PBEsol+U single point, 5 runs (48 atoms, 9 k-points, spin-polarised): 42 to 77 s each on 4 vCPUs (AMD EPYC), summing to 5.2 min.", "HSE06 single point with band energies (48 atoms, 15 k-points, bands at 6 k-points, spin-polarised): 4.3 min on 32 vCPUs (AMD EPYC).", "r²SCAN+U single point with independent-particle optics (48 atoms, 60 k-points, 466 bands, k·p interpolation between the k-points, spin-polarised): 4.4 min on 16 vCPUs (AMD EPYC).", "r²SCAN+U single point with independent-particle optics (48 atoms, 60 k-points, 1 k-point for the optics, 162 empty bands, spin-polarised): 9.1 min on 16 vCPUs (AMD EPYC).", "Together these used 36 vCPU-hours."]}}